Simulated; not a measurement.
{"formula": "Ca3In2Ga", "space_group": "P-3m1", "property": "Bader charges", "method": {"name": "r²SCAN, with Bader's analysis of the density", "program": "our DFT code", "known_error": "In our tests on over 100 crystals, our DFT code's and VASP's mean charges of an element differed by 0.01 e in the median, and by about 0.3 e at most, in perchlorates, where our DFT code's match a calculation with all the electrons."}, "notes": ["A Bader charge is not an oxidation state: in a salt it's usually smaller, and in an alloy it also counts how the atoms share the space.", "Our own script averages the atoms' charges, and gives any maximum of the density on a bond between two like atoms of a non-metal or metalloid to those atoms.", "Electrons between the atoms, as in an electride, count as an atom's unless the density has a maximum there."], "values": {"mean_charges_e": {"Ca": 1.31, "In": -1.28, "Ga": -1.35}, "mean_basin_volumes_Å3": {"Ca": 15.3, "In": 39.5, "Ga": 36.6}}, "structure": {"cell": {"a": 5.338, "c": 6.551}, "sites": [["Ca", "1a", 0, 0, 0], ["Ca", "2d", "1/3", "2/3", 0.3453], ["In", "2d", "1/3", "2/3", 0.8419], ["Ga", "1b", 0, 0, 0.5]], "relaxed_in": "r²SCAN", "starting_structure": "a calculated one from the Alexandria database"}, "ground_state": {"method": "r²SCAN", "program": "our DFT code", "energy_above_hull_meV_per_atom": 35, "magnetic_order": "none"}, "run_times": {"this_property": ["Our DFT code, r²SCAN single point with Bader charges (6 atoms, 486 k-points): 11 s on 4 vCPUs (AMD EPYC)."]}}